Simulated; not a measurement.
{"formula": "Mg6PdBi3", "space_group": "P2_1/m", "property": "electric field gradients and quadrupole couplings", "method": {"name": "r²SCAN+rVV10", "program": "our DFT code", "known_error": "In our tests on 74 crystals, 83 quadrupole couplings of various elements lay typically 10% from the measured ones, and within 25% four times in five, though small ones can be far off."}, "notes": ["The gradients are for atoms at rest. Vzz is the tensor's principal value of largest size. A coupling is the size of eQVzz/h, for the isotope's tabulated quadrupole moment Q (Stone, IAEA, INDC(NDS)-0833, 2021, and for Bi arXiv:2503.19488). A site's number counts its element's sites in the structure's order. The gradients are calculated with harder PAW data than usual, which can change the gradients at elements other than Bi by about a tenth.", "Spin–orbit coupling is left out, which can move the gradients at and beside Bi. In our tests it moved some heavy elements' by next to nothing, and Bi's in Bi₂Se₃ by over half.", "The gradient at Pd is what is left of large parts that cancel. In our repeats of gradients over 0.3 × 10²¹ V/m² that passed our other checks, our DFT code's and VASP's sizes differed by over a quarter at 3 of 36 sites of Pd and 12 of 55 of Pt."], "caution": "Some of these results are doubtful; see the notes after them.", "values": {"sites": {"Mg1": {"Vzz_1e21_V_per_m2": 2.55, "asymmetry": 0.72, "isotope": "25Mg", "quadrupole_coupling_size_MHz": 12.3, "highest_NQR_line_MHz": 3.4}, "Mg2": {"Vzz_1e21_V_per_m2": 2.52, "asymmetry": 0.19, "isotope": "25Mg", "quadrupole_coupling_size_MHz": 12.1, "highest_NQR_line_MHz": 3.61}, "Mg3": {"Vzz_1e21_V_per_m2": 2.06, "asymmetry": 0.51, "isotope": "25Mg", "quadrupole_coupling_size_MHz": 9.9, "highest_NQR_line_MHz": 2.84}, "Mg4": {"Vzz_1e21_V_per_m2": -1.96, "asymmetry": 0.44, "isotope": "25Mg", "quadrupole_coupling_size_MHz": 9.41, "highest_NQR_line_MHz": 2.73}, "Mg5": {"Vzz_1e21_V_per_m2": -1.64, "asymmetry": 0.06, "isotope": "25Mg", "quadrupole_coupling_size_MHz": 7.9, "highest_NQR_line_MHz": 2.37}, "Mg6": {"Vzz_1e21_V_per_m2": 0.78, "asymmetry": 0.01, "isotope": "25Mg", "quadrupole_coupling_size_MHz": 3.77, "highest_NQR_line_MHz": 1.13}, "Pd": {"Vzz_1e21_V_per_m2": -4.58, "asymmetry": 0.22, "isotope": "105Pd", "quadrupole_coupling_size_MHz": 73.1, "highest_NQR_line_MHz": 21.7}, "Bi1": {"Vzz_1e21_V_per_m2": 45.4, "asymmetry": 0.62, "Vzz_axis": "at 62° to its shortest bond (to Mg)", "isotope": "209Bi", "quadrupole_coupling_size_MHz": 464, "highest_NQR_line_MHz": 74.8}, "Bi2": {"Vzz_1e21_V_per_m2": -78.0, "asymmetry": 0.24, "Vzz_axis": "at 49° to its shortest bond (to Mg)", "isotope": "209Bi", "quadrupole_coupling_size_MHz": 796, "highest_NQR_line_MHz": 132}, "Bi3": {"Vzz_1e21_V_per_m2": -6.84, "asymmetry": 0.35, "Vzz_axis": "at 64° to its shortest bond (to Mg)", "isotope": "209Bi", "quadrupole_coupling_size_MHz": 69.8, "highest_NQR_line_MHz": 11.5}}}, "structure": {"cell": {"a": 9.745, "b": 4.478, "c": 12.404, "beta": 108.35}, "sites": [["Mg", "2e", 0.0666, 0.25, 0.4472], ["Mg", "2e", 0.1384, 0.25, 0.7004], ["Mg", "2e", 0.3795, 0.25, 0.5796], ["Mg", "2e", 0.6353, 0.25, 0.1942], ["Mg", "2e", 0.7254, 0.25, 0.6082], ["Mg", "2e", 0.8944, 0.25, 0.0541], ["Pd", "2e", 0.7835, 0.25, 0.4112], ["Bi", "2e", 0.4264, 0.25, 0.3193], ["Bi", "2e", 0.5676, 0.25, 0.938], ["Bi", "2e", 0.9406, 0.25, 0.8311]], "relaxed_in": "r²SCAN+rVV10", "starting_structure": "a calculated one from the Alexandria database"}, "ground_state": {"method": "r²SCAN+rVV10", "program": "our DFT code", "energy_above_hull_meV_per_atom": 141, "magnetic_order": "none"}, "notes_on_the_results": {"notes": ["By Löwdin's projections, Bi1's p orbital along the axis of Vzz holds 1.34 electrons, and the two across it 1.55 each on average; Bi2's p orbital along the axis of Vzz holds 1.62 electrons, and the two across it 1.07 each on average; Bi3's p orbital along the axis of Vzz holds 1.62 electrons, and the two across it 1.54 each on average. These counts move charge from anions to cations, so they compare only between sites with like neighbours, and to about 0.03 electron. In our tests such counts followed large changes of a gradient, but not always those of about 10%.", "At Mg1, Mg2, Mg3, Mg4, Mg5, Mg6 and Pd, a coarser mesh of k-points may change the gradient by up to a quarter, or by 0.04 × 10²¹ V/m² where it is small.", "The remaining notes are on the crystal's structure and ground state.", "Started from a learned potential's guess instead, DFT relaxes the crystal into another form, with space group P2_1/m and 24.41 Å³ per atom, which is 18 meV per atom lower, and which the energy above the hull doesn't count."]}, "run_times": {"this_property": ["Our DFT code, r²SCAN+rVV10 single point with electric field gradients, 2 runs (20 atoms, 800 eV cutoff): 82 s (180 k-points) and 3.9 min (360 k-points) on 16 vCPUs (Intel Xeon).", "Our DFT code, r²SCAN+rVV10 single point (20 atoms, 180 k-points): 92 s on 16 vCPUs (Intel Xeon).", "Together these used 1.8 vCPU-hours."]}}